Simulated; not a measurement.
{"formula": "Hf3Rh2IrGa3", "space_group": "P-62m", "property": "Bader charges", "method": {"name": "r²SCAN, with Bader's analysis of the density", "program": "our DFT code", "known_error": "In our tests on over 100 crystals, our DFT code's and VASP's mean charges of an element differed by 0.01 e in the median, and by about 0.3 e at most, in perchlorates, where our DFT code's match a calculation with all the electrons."}, "notes": ["A Bader charge is not an oxidation state: in a salt it's usually smaller, and in an alloy it also counts how the atoms share the space.", "Our own script averages the atoms' charges, and gives any maximum of the density on a bond between two like atoms of a non-metal or metalloid to those atoms.", "Electrons between the atoms, as in an electride, count as an atom's unless the density has a maximum there.", "The values leave out spin–orbit coupling."], "caution": "The crystal's structure or ground state is in some doubt; see the notes after the results.", "values": {"mean_charges_e": {"Hf": 1.68, "Rh": -1.67, "Ir": -1.58, "Ga": -0.04}, "mean_basin_volumes_Å3": {"Hf": 13.4, "Rh": 21.2, "Ir": 21.7, "Ga": 14.9}}, "structure": {"cell": {"a": 7.302, "c": 3.23}, "sites": [["Hf", "3f", 0.3868, 0, 0], ["Rh", "2d", "1/3", "2/3", 0.5], ["Ir", "1a", 0, 0, 0], ["Ga", "3g", 0.7211, 0, 0.5]], "relaxed_in": "r²SCAN", "starting_structure": "a calculated one from the Open Quantum Materials Database"}, "ground_state": {"method": "r²SCAN", "program": "our DFT code", "energy_above_hull_meV_per_atom": 33, "magnetic_order": "antiferromagnetic", "kind_of_order_is_decided_in_this_method": false}, "notes_on_the_results": {"notes": ["The remaining notes are on the crystal's structure and ground state.", "The magnetic order is undecided, since the lowest states are too close to rank with confidence. DFT often gives a metal weak moments that the real one lacks, so this one's may not be real."]}, "run_times": {"this_property": ["Our DFT code, r²SCAN single point with Bader charges (18 atoms, 360 k-points, spin-polarised): 2.4 min on 16 vCPUs (AMD EPYC)."]}}